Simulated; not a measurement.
{"formula": "LiMg2ScSe4", "space_group": "P2/m", "property": "band gap", "method": {"name": "HSE06, without phonons or spin–orbit coupling, but for the values that name the coupling", "program": "dft", "known_error": "In our tests on 150 semiconductors to which it gave 1 to 4 eV, HSE06 missed the measured gap by 0.3 eV on average, and was up to about 1 eV too narrow in ionic ones."}, "notes": ["The change that spin–orbit coupling makes to the gap is from HSE06 made self-consistent with it.", "In our tests on 16 gaps under 4 eV, HSE06 with the coupling was 0.2 eV narrower than measured on average, and it can be 1 eV narrower in an ionic crystal."], "structure": {"cell": {"a": 6.647, "b": 3.882, "c": 6.667, "beta": 108.44}, "sites": [["Li", "1a", 0, 0, 0], ["Mg", "1e", 0.5, 0.5, 0], ["Mg", "1g", 0.5, 0, 0.5], ["Sc", "1f", 0, 0.5, 0.5], ["Se", "2m", 0.2455, 0, 0.7486], ["Se", "2n", 0.255, 0.5, 0.2565]], "relaxed_in": "r²SCAN", "starting_structure": "a calculated one from the Alexandria database"}, "values": {"band_gap_eV": 1.95, "gap_type": "direct", "valence_top_at": "Γ", "conduction_bottom_at": "Γ", "least_direct_gap_eV": 1.95, "band_gap_with_spin_orbit_eV": 1.8, "least_direct_gap_with_spin_orbit_eV": 1.8}, "ground_state": {"method": "r²SCAN", "program": "dft", "energy_above_hull_meV_per_atom": 42, "band_gap_eV": 1.38, "magnetic_order": "none"}, "run_times": {"this_property": ["HSE06 single point with band energies, 2 runs (8 atoms): 26 s (96 k-points, bands at 2 k-points) and 26 s (80 k-points, bands at 5 k-points) on 16 vCPUs (Intel Xeon).", "r²SCAN+SOC single point with band energies (8 atoms, 36 k-points, with a search for the band edges over many further k-points): 6 s on 16 vCPUs (Intel Xeon).", "HSE06+SOC single point (8 atoms, 80 k-points): 96 s on 16 vCPUs (AMD EPYC).", "Together these used 41 vCPU-minutes."]}}